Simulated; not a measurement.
{"formula": "Gd3Ni", "space_group": "Pnma", "property": "relaxed structure and formation energy", "method": {"name": "r²SCAN", "program": "dft", "known_error": "On alloys and other crystals with few anions or none in our tests, it missed measured formation enthalpies by 0.05 eV per atom and volumes by 1.5% on average. Its competing phases and elements may have used any of our builds. Put on one zero, their energies agreed within 0.13 meV per atom in nine of ten, but about one magnetic run in fifty ended in another state."}, "notes": ["A learned potential took the relaxation's first steps, and DFT finished it. No distortion of lower symmetry was looked for, except any that an order of spins or orbitals brings, so the crystal may be unstable against one.", "The hull is built from a list of measured and predicted phases of these elements, in the same method. Most of those were relaxed by a learned potential and then loosely by DFT, which in a few left the potential's cell as it was.", "In our tests the cohesive energies of 22 transition metals missed by 0.4 eV per atom on average, and a compound carries its elements' errors in proportion.", "The states at the Fermi level are averaged over about 0.1 eV.", "A label such as Gd1 counts that element's sites, in the structure's order.", "The formation energy is relative to ferromagnetic hcp Gd and ferromagnetic fcc Ni.", "A real form can lie above another if it is made at high pressure or temperature. DFT can also misrank two forms, as r²SCAN puts rutile above anatase, and hcp Co above bcc.", "r²SCAN can choose the wrong magnetic order in a metal."], "values": {"formation_energy_eV_per_atom": -0.161, "energy_above_hull_meV_per_atom": 6, "cohesive_energy_eV_per_atom": 4.34, "band_gap_eV": 0.0, "states_at_fermi_level_per_eV_per_atom": 1.01, "unenhanced_sommerfeld_coefficient_mJ_per_K2_per_mol_of_atoms": 2.39, "density_g_per_cm3": 8.07, "volume_Å3_per_atom": 27.28, "magnetic_order": "ferromagnetic", "kind_of_order_is_decided_in_this_method": true, "net_moment_μB_per_formula_unit": 23.68, "dimensions_of_bonding": 3, "is_polar": false, "nearest_neighbours_Å": {"Gd–Ni": 2.77}, "neighbours": {"Gd1": "2 Ni at 2.77 and 2.83 Å (145° apart) and 12 Gd at 3.67 to 3.82 Å", "Gd2": "3 Ni (1 at 2.79, 1 at 2.82 and 1 at 3.54 Å, the nearest two 96° apart) and 11 Gd at 3.56 to 3.82 Å", "Ni": "8 Gd (6 at 2.77 to 2.83 and 2 at 3.54 Å)"}, "lowest_mixture_of_other_formulas": [{"formula": "Gd3Ni2", "space_group": "C2/m", "share_of_atoms": 0.625, "formation_energy_eV_per_atom": -0.257}, {"formula": "Gd", "share_of_atoms": 0.375}], "energy_above_that_mixture_meV_per_atom": 0}, "measured": ["Measured at an unlisted temperature: a = 6.950 Å, b = 9.680 Å and c = 6.360 Å (Bulletin de la Societe Francaise de Mineralogie et de Cristallographie 90, 311, 1967; COD 1522363). The relaxed volume is 2.0% larger. In the measured cell, the relaxed fractional coordinates put every atom within 0.18 Å of its measured place.", "The measured Néel temperature of its Gd atoms is 100 K, by magnetisation measurements, on a single crystal (Tristan et al., Czechoslovak Journal of Physics, 2002).", "Measured: volume 26.74 Å³/atom (diffraction)."], "structure": {"cell": {"a": 6.966, "b": 9.912, "c": 6.322}, "sites": [["Gd", "4c", 0.0455, 0.25, 0.159], ["Gd", "8d", 0.1752, 0.0692, 0.6736], ["Ni", "4c", 0.3836, 0.25, 0.9297]], "relaxed_in": "r²SCAN", "before_relaxation": {"source": "a measured one from the Crystallography Open Database", "space_group": "Pnma", "cell": {"a": 6.95, "b": 9.68, "c": 6.36}, "sites": [["Gd", "4c", 0.033, 0.25, 0.135], ["Gd", "8d", 0.18, 0.064, 0.68], ["Ni", "4c", 0.391, 0.25, 0.936]]}}, "notes_on_the_results": {"notes": ["The crystal lies 6 meV per atom above another structure of this formula, one from our own calculations in space group Cmcm. That structure has a formation energy of −0.167 eV per atom and 27.4 Å³ per atom, and is listed with 8 atoms in its primitive cell. On its own mesh of k-points, that structure's gap is zero in r²SCAN.", "The relaxed crystal is itself among the listed phases, and the Materials Project or the COD lists a sample in its space group."]}, "run_times": {"relaxation_and_ground_state": ["r²SCAN single point, 2 runs (16 atoms, 24 k-points, spin-polarised): 30 to 40 s each on 4 vCPUs (AMD EPYC).", "r²SCAN single point, 14 runs (spin-polarised): from 25 s (16 atoms, 96 k-points, light settings) to 3.1 min (16 atoms, 245 k-points) on 16 vCPUs (AMD EPYC), summing to 12 min.", "r²SCAN relaxation, 3 runs (16 atoms, spin-polarised): from 62 s (96 k-points, 6 steps) to 2.5 min (90 k-points, 6 steps) on 16 vCPUs (AMD EPYC), summing to 5.0 min.", "r²SCAN single point with band energies (16 atoms, 216 k-points, bands at 116 k-points, spin-polarised): 1.9 min on 16 vCPUs (AMD EPYC).", "Together these used 5.1 vCPU-hours."]}}